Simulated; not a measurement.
{"formula": "Tl2NdSmS4", "space_group": "P2/m", "property": "relaxed structure and formation energy", "method": {"name": "r²SCAN+rVV10", "program": "our DFT code"}, "notes": ["A learned potential took the relaxation's first steps, and DFT finished it. No distortion of lower symmetry was looked for, except any that an order of spins or orbitals brings, so the crystal may be unstable against one.", "The values with spin–orbit coupling rest on a further run, with no atom moved. All the others leave it out. In our tests on six compounds, our DFT code and VASP differed by 0.01 eV per atom on average in the coupling's effect on the formation energy.", "The hull is built from a list of measured and predicted phases of these elements, in the same method. Most of those were relaxed by a learned potential and then loosely by DFT, which in a few left the potential's cell as it was.", "A label such as Tl1 counts that element's sites, in the structure's order.", "Our list of phases has no other structure of this formula, so none was compared.", "Nd and Sm are calculated as trivalent, with their 4f electrons held in the core, so those moments and levels are left out. Their PAW files are pslibrary's, regenerated with an added f projector that was set by agreement with VASP.", "Holding 4f in the core leaves false steps in formation energy from one lanthanide to the next. The energy above the hull mostly cancels these steps. A frozen 4f shell overstates the lanthanides' contraction. In our r²SCAN tests against measured cells, insulators' volumes were typically 2% too large with Pr or Nd and 1 to 2% too small with Dy to Tm, against 0.5% too large with Y, La or Lu. Sm's empty 4f level may really lie below the conduction band, and narrow the gap.", "The gap in r²SCAN+rVV10 is typically 20 to 30% too narrow, by our tests.", "Its values with spin–orbit coupling are our DFT code's without it, plus the changes that VASP finds in r²SCAN, since our DFT code can't add it with our PAW files that hold 4f electrons in the core."], "structure": {"cell": {"a": 7.124, "b": 4.113, "c": 7.805, "beta": 107.71}, "sites": [["Tl", "1a", 0, 0, 0], ["Tl", "1e", 0.5, 0.5, 0], ["Nd", "1f", 0, 0.5, 0.5], ["Sm", "1g", 0.5, 0, 0.5], ["S", "2m", 0.2388, 0, 0.7067], ["S", "2n", 0.2681, 0.5, 0.2947]], "relaxed_in": "r²SCAN+rVV10", "before_relaxation": {"source": "a calculated one from the Alexandria database", "space_group": "P2/m", "cell": {"a": 7.197, "b": 4.154, "c": 7.876, "beta": 107.71}, "sites": [["Tl", "1a", 0, 0, 0], ["Tl", "1e", 0.5, 0.5, 0], ["Nd", "1f", 0, 0.5, 0.5], ["Sm", "1g", 0.5, 0, 0.5], ["S", "2m", 0.2374, 0, 0.7038], ["S", "2n", 0.2687, 0.5, 0.2974]]}}, "values": {"formation_energy_eV_per_atom": -1.694, "energy_above_hull_meV_per_atom": 1, "band_gap_eV": 1.71, "gap_is_direct": false, "least_direct_gap_eV": 1.81, "density_g_per_cm3": 6.34, "volume_Å3_per_atom": 27.23, "magnetic_order_without_4f_moments": "none", "formation_energy_with_spin_orbit_eV_per_atom": -1.658, "band_gap_with_spin_orbit_eV": 1.7, "least_direct_gap_with_spin_orbit_eV": 1.8, "dimensions_of_bonding": 3, "is_polar": false, "nearest_neighbours_Å": {"Sm–S": 2.81, "Nd–S": 2.84, "Tl–S": 3.21}, "neighbours": {"Tl1": "6 S at 3.24 Å [TlS₆ octahedron, angles 79 to 101°]", "Tl2": "6 S (2 at 3.21 and 4 at 3.22 Å) [TlS₆ octahedron, angles 79 to 101°]", "Nd": "6 S at 2.84 Å [NdS₆ octahedron, angles 86 to 94°]", "Sm": "6 S at 2.81 Å [SmS₆ octahedron, angles 86 to 94°]", "S1": "1 Sm at 2.81 Å, 2 Nd at 2.84 Å and 3 Tl (2 at 3.22 and 1 at 3.24 Å)", "S2": "2 Sm at 2.81 Å, 1 Nd at 2.84 Å and 3 Tl (1 at 3.21 and 2 at 3.24 Å)"}, "lowest_mixture_of_other_formulas": [{"formula": "TlNdS2", "space_group": "R-3m", "share_of_atoms": 0.5, "formation_energy_eV_per_atom": -1.681, "structure_is_from": "the Materials Project"}, {"formula": "TlSmS2", "space_group": "R-3m", "share_of_atoms": 0.5, "formation_energy_eV_per_atom": -1.707, "structure_is_from": "the Materials Project"}], "energy_above_that_mixture_meV_per_atom": 1}, "notes_on_the_results": {"notes": ["Through its 6 S, Tl1 shares edges with 6 Tl, 4 Nd and 2 Sm, and corners with 6 Sm. Through its 6 S, Tl2 shares edges with 6 Tl, 2 Nd and 4 Sm, and corners with 6 Nd. Through its 6 S, Nd shares edges with 6 Tl, 2 Nd and 4 Sm, and corners with 6 Tl. Through its 6 S, Sm shares edges with 6 Tl, 4 Nd and 2 Sm, and corners with 6 Tl.", "The formation energy is relative to hcp Tl, double hcp Nd, rhombohedral Sm and orthorhombic S₈.", "No moments survive from a start with parallel spins.", "The band gap is indirect, from the zone-boundary point k = (0, 0, 0.5) to the zone-boundary point k = (0.5, 0.5, −0.5). The least direct gap lies at the zone-boundary point k = (0, 0, 0.5). Here k is in the reciprocal axes of the conventional cell.", "In VASP's r²SCAN, the gap with spin–orbit coupling is 1.76 eV, against 1.77 eV without it."], "on_the_method": {"known_error": "On compounds with a large volume per atom in our tests, it missed measured formation enthalpies by 0.06 eV per atom and volumes by 1.7% on average. Its competing phases and elements may have used any of our builds. Put on one zero, their energies agreed within 0.13 meV per atom in nine of ten, but about one magnetic run in fifty ended in another state."}}, "run_times": {"relaxation_and_ground_state": ["The learned potential PET-OMat, first guess at the structure, which DFT may not use (8 atoms): 5 s on 4 vCPUs (AMD EPYC).", "Our DFT code, r²SCAN+rVV10 single point (8 atoms, 48 k-points, spin-polarised): 12 s on 4 vCPUs (Intel Xeon).", "Our DFT code, r²SCAN+rVV10 relaxation (8 atoms, 48 k-points, 5 steps): 13 s on 4 vCPUs (Intel Xeon).", "Our DFT code, r²SCAN+rVV10 relaxation (8 atoms, 168 k-points, 3 steps): 10 s on 16 vCPUs (Intel Xeon).", "Our DFT code, r²SCAN+rVV10 single point with band energies (8 atoms, 48 k-points, bands at 112 k-points): 8 s on 16 vCPUs (Intel Xeon).", "Our DFT code, r²SCAN+rVV10 single point with band energies (8 atoms, 48 k-points, bands at 33 k-points): 11 s on 4 vCPUs (Intel Xeon)."]}}